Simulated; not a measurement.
{"formula": "Na2MnGe2Se6", "space_group": "I4/mcm", "property": "the paramagnet's gap, local moments and mass enhancement, from its d electrons' repulsion", "method": {"name": "DFT+DMFT, starting from the crystal as relaxed in r²SCAN+rVV10", "program": "w2dynamics 1.1.5; Quantum ESPRESSO 7.5; TRIQS 4.0.2", "settings": {"double_counting": "following", "kelvin": 600, "anion_u": true}, "run_in": "r²SCAN+DMFT at 600 K", "by_quantity": ["band gap: r²SCAN+DMFT at 600 K, paramagnetic"], "in_general": "Dynamical mean-field theory solves open d shells' density–density repulsion by quantum Monte Carlo, without magnetic order, spin–orbit coupling or correlations between atoms. It starts from DFT, with a fixed U lowering anions' p levels. U is from linear response (±0.5 eV), and J 70% of the atom's. Gaps are mostly within 1 eV of measurement (Fe₂O₃'s is nearly doubled), γ within about threefold. Some Mott insulators stay metallic. Its bands are r²SCAN's, or PBEsol's if that loop fails, lets a d count run away or loses a high spin. In our tests, whose pseudopotentials kept their model core charges, its gaps on r²SCAN's and PBEsol's bands differed by up to about 0.8 eV, either way. On r²SCAN's bands with those pseudopotentials, over a third of the high-spin oxides of Mn, Fe and Co didn't settle, and so got no values. On PBEsol's, the fluoride MnF₂'s gap is 2 to 4 eV too narrow. Quantum ESPRESSO gives the bands and U. TRIQS gives the orbitals and lattice sums, and w2dynamics the Monte Carlo, which TRIQS repeats. Our own scripts run the loop, fit the self-energy, and derive gaps, masses and γ.", "caveats": ["A broad band may give none, though it holds many states. The gap is found from a self-energy that is continued from imaginary frequencies, so gaps that differ by under about 0.4 eV may differ only by noise.", "Hund's coupling, the double counting and the use of a U on anions were chosen here to suit measured gaps, masses and heat capacities, perhaps including this crystal's."]}, "structure": {"cell": {"a": 7.745, "c": 18.98}, "sites": [["Na", "8f", 0, 0, 0.1116], ["Mn", "4b", 0, 0.5, 0.25], ["Ge", "8g", 0, 0.5, 0.0848], ["Se", "8h", 0.1639, 0.6639, 0], ["Se", "16l", 0.1712, 0.6712, 0.3411]], "relaxed_in": "r²SCAN+rVV10", "starting_structure": "a measured one from the Crystallography Open Database"}, "values": {"paramagnet's_state_by_DMFT_(insulator_semimetal_bad_metal_damped_metal_or_Fermi_liquid)": "insulator", "paramagnet's_gap_by_DMFT_in_eV": 2.1, "magnetic_ions'_share_of_the_states_at_the_poorer_edge_of_the_gap_by_DMFT_taken_as_0_if_there_is_no_gap_or_a_wide_band_sets_it_in_%": 4, "mass_enhancement_by_DMFT": null, "electronic_heat_capacity_coefficient_γ_by_DMFT_per_formula_unit_in_mJ/(mol_K²)": null, "paramagnet's_largest_lasting_local_moment_along_one_axis_by_DMFT_in_μB": 4.8, "largest_instantaneous_local_moment_along_one_axis_by_DMFT_in_μB": 4.82}, "notes_on_the_results": {"notes": ["DFT+DMFT of the paramagnet at 600 K, by w2dynamics and TRIQS on Quantum ESPRESSO's r²SCAN bands without spin (with a GGA's pseudopotentials, remade without their model core charges). The p levels are lowered by a fixed U, from linear response in other compounds: 3 eV on Se. The d shells have U from linear response in PBEsol and J at 70% of the free atom's: 6.1 and 0.76 eV for Mn.", "The paramagnet is an insulator, with a gap of 2.1 eV, where the bands have none. In their nearest 0.5 eV, the main bodies of states are 28% Mn d on the filled side and 4% Mn d on the empty one.", "Mn's d shell holds 5.11 electrons with its share of the bonds (5.66 in the bands), and that number fluctuates by ±0.41. Electrons in each orbital (x lies along a, and z at right angles to a and b): dz² 1.00; dx²−y² 1.01; dxy 1.02; dxz and dyz 1.04 × 2.", "Mn's moment is 4.82 μB at any instant, as a root mean square along one axis, and 4.80 μB of that lasts rather than being screened. Its d states peak at about −3.1, −1.2 and +3.7 eV from the middle of the gap. Peaks that lie over 1 eV away are rough, and may merge. A broad band may give none, though it holds many states. The gap is found from a self-energy that is continued from imaginary frequencies, so gaps that differ by under about 0.4 eV may differ only by noise."]}, "run_times": {"this_calculation": ["Quantum ESPRESSO, DFPT@PBEsol linear-response Hubbard U with its ground state, 2 runs (22 atoms, 1 perturbed atom): 10 min (coarse k- and q-meshes) and 40 min (coarse k-mesh, q-mesh spanning at least 12 Å) on 16 vCPUs (AMD EPYC)."]}}